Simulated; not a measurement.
{"formula": "CsNpVBr6", "space_group": "P312", "property": "magnetic ground state among collinear orders", "method": {"name": "r²SCAN+U (U = 1 eV on Np and 1 eV on V)", "program": "dft", "known_error": "On oxides and halides with a U in our tests, it told rightly whether a magnet has a net moment or is an antiferromagnet in 158 of 184, missed measured ordered moments by 0.3 μB on average, and gave an order to 10 of 11 that really have none."}, "notes": ["The moments are spins alone, and a site's is that within a sphere whose radius is about 0.4 of its atom's shortest bond.", "The values with spin–orbit coupling rest on a further run, with no atom moved and the spins started along c. All the others leave it out. A small change in an actinide's spin doesn't show that the coupling matters little.", "The moments on neptunium are the spins alone, without the orbital moment, which opposes the spin and is usually as large or larger. The real moments on neptunium, and their order, may be quite different, or they may vanish.", "In our tests on five chlorides and bromides, the gap in r²SCAN with a U was up to 1.5 eV too narrow."], "caution": "Some of these results are doubtful; see the notes after them.", "structure": {"cell": {"a": 7.151, "c": 8.306}, "sites": [["Cs", "1a", 0, 0, 0], ["Np", "1d", "1/3", "2/3", 0.5], ["V", "1f", "2/3", "1/3", 0.5], ["Br", "6l", 0.3752, 0.0245, 0.3065]], "relaxed_in": "r²SCAN+U (U = 1 eV on Np and 1 eV on V)", "starting_structure": "a calculated one from the Alexandria database"}, "values": {"magnetic_order": "ferromagnetic", "kind_of_order_is_decided_in_this_method": false, "net_moment_μB_per_formula_unit": 7.0, "magnetisation_T": 0.22, "site_moments_μB": {"Np": 3.78, "V": 2.61}, "with_spin_orbit": {"sizes_of_spin_moments_μB": {"Np": 3.65, "V": 2.61}, "net_spin_moment_μB_per_formula_unit": 6.88}, "without_it_on_the_same_k_points": {"sizes_of_spin_moments_μB": {"Np": 3.78, "V": 2.61}, "net_spin_moment_μB_per_formula_unit": 7.0}, "list_of_orders": [{"order": "parallel spins", "energy_meV_per_magnetic_atom": 0}, {"order": "spins opposed in none of the Np–V pairs at 4.13 Å and all of the Np–Np pairs at 8.31 Å", "energy_meV_per_magnetic_atom": 0.0}, {"order": "spins opposed in 1/3 of the Np–V pairs at 4.13 Å and all of the Np–Np pairs at 8.31 Å", "energy_meV_per_magnetic_atom": 1.4}, {"order": "spins opposed in all of the Np–V pairs at 4.13 Å and all of the Np–Np pairs at 8.31 Å", "energy_meV_per_magnetic_atom": 3.6}, {"order": "Np opposed to V (spins opposed in all of the Np–V pairs at 4.13 Å and none of the Np–Np pairs at 8.31 Å)", "energy_meV_per_magnetic_atom": 3.6}]}, "ground_state": {"method": "r²SCAN+U", "program": "dft", "energy_above_hull_meV_per_atom": 50}, "notes_on_the_results": {"notes": ["By their coarse meshes of k-points, the list's energies can be several meV off.", "The magnetic order is undecided, since the lowest states are too close to rank with confidence. One of them has opposed spins and no net moment, and the values are for another.", "This is the lowest state found from eight collinear starts. The list's distances and energies, per Np or V atom, are from rougher runs with fewer k-points, on the structure relaxed from parallel spins. With the full k-points, and relaxed only where that promised a gain, the best other state lies within 0.1 meV per Np or V atom of it. In the rougher runs, an opposed order at +2.5 meV per Np or V atom has a gap in r²SCAN+U that is 0.07 eV wider than parallel spins'. The list leaves out further states, from +1.4 up.", "The electrons with a U may settle in several states, and this is the lowest that a search found in this cell."]}}